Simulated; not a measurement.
{"formula": "V5MoCr4", "space_group": "P4/mmm", "property": "magnetic ground state among collinear orders", "method": {"name": "r²SCAN", "program": "dft", "known_error": "On metals of V to Ni other than oxides and halides in our tests, it told rightly whether a magnet has a net moment or is an antiferromagnet in 82 of 96, made strong magnets' net moments 14% too large on average, and gave moments to 13 of 22 that have no magnetic order. Its competing phases and elements may have used any of our builds. Put on one zero, their energies agreed within 0.13 meV per atom in nine of ten, but about one magnetic run in fifty ended in another state."}, "notes": ["The moments are spins alone, and a site's is that within a sphere whose radius is about 0.4 of its atom's shortest bond.", "A label such as V1 counts that element's sites, in the structure's order.", "r²SCAN puts the magnetic metals Cr, Fe and Co too low in energy beside many of their compounds, so one that has been made can seem unstable, most of all where that element is among its competing phases.", "Plain r²SCAN's moments in the antiferromagnetic metals that we tested were about right where the measured ones are large, but 1 to 2 μB too high where those are about 2 μB or less. Plain r²SCAN also gives moments, small or large, to many metals that have no magnetic order."], "caution": "Some of these results are doubtful; see the notes after them.", "values": {"magnetic_order": "antiferromagnetic", "kind_of_order_is_decided_in_this_method": true, "net_moment_μB_per_formula_unit": 0.0, "site_moments_μB": {"V1": [0.99, -0.99], "V2": [1.04, -1.04], "V3": [0.79, -0.79], "Cr1": [1.7, -1.7], "Cr2": [1.7, -1.7]}, "list_of_orders": [{"order": "the ground state's order (spins opposed in all of the Cr2–V3 pairs at 2.54 Å, all of the Cr1–V1 pairs at 2.56 Å, all of the Cr2–V2 pairs at 2.56 Å, none of the Cr1–Cr2 pairs at 2.92 Å and all of the V3–V3 pairs at 3.16 Å)", "energy_meV_per_magnetic_atom": -7.8}, {"order": "Cr opposed to V (spins opposed in all of the Cr2–V3 pairs at 2.54 Å, all of the Cr1–V1 pairs at 2.56 Å, all of the Cr2–V2 pairs at 2.56 Å, none of the Cr1–Cr2 pairs at 2.92 Å and none of the V3–V3 pairs at 3.16 Å)", "energy_meV_per_magnetic_atom": 0}, {"order": "spins opposed in all of the Cr2–V3 pairs at 2.54 Å, all of the Cr2–V2 pairs at 2.56 Å, none of the Cr1–Cr2 pairs at 2.92 Å and all of the V3–V3 pairs at 3.16 Å (0.9 μB on only 4/5 of the V)", "energy_meV_per_magnetic_atom": 0.5}]}, "structure": {"cell": {"a": 2.97, "c": 14.837}, "sites": [["V", "1a", 0, 0, 0], ["V", "2g", 0, 0, 0.196], ["V", "2g", 0, 0, 0.3944], ["Mo", "1d", 0.5, 0.5, 0.5], ["Cr", "2h", 0.5, 0.5, 0.0987], ["Cr", "2h", 0.5, 0.5, 0.296]], "relaxed_in": "r²SCAN", "starting_structure": "a calculated one from the Alexandria database"}, "ground_state": {"method": "r²SCAN", "program": "dft", "energy_above_hull_meV_per_atom": 43}, "notes_on_the_results": {"notes": ["By their coarse meshes of k-points, the list's energies can be several meV off.", "Spins are opposed in all of the Cr1–V2 pairs at 2.55 Å and in all of the Cr2–V3 pairs at 2.56 Å. The spins form alternating (001) layers, 1.4 to 3.1 Å apart.", "This is the lowest state found from 85 collinear starts. The list's distances and energies, per V or Cr atom, are from rougher runs with fewer k-points, on the structure relaxed from parallel spins. With the two compared states relaxed and with the full k-points, this state lies 8.5 meV per V or Cr atom below the state that parallel spins led to. Some spins of a parallel start turned over by themselves, so there is no relaxed parallel state to compare with. The list leaves out further states, from +2.5 up."]}}